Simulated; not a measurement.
{"formula": "Ba2PbUO6", "space_group": "Fm-3m", "property": "Seebeck coefficient against doping and temperature", "of": {"carriers": "holes"}, "method": {"name": "Boltzmann equation at a constant relaxation time, on HSE06's bands with spin–orbit coupling, as our own script fitted them to its levels and r²SCAN's", "program": "The DFT code and BoltzTraP2 26.3.1", "known_error": "In our only tests with gaps over 1 eV in r²SCAN, on three oxides and TiCoSb, whose gaps reach 2.2 eV, it fell short of all 14 measured coefficients, typically by a third."}, "notes": ["BoltzTraP2 interpolated the bands from 70 k-points that symmetry leaves distinct, and misses further points near the edges by about 1 meV.", "Each mass is that of one parabolic band with as many holes and the same conductivity or Seebeck coefficient.", "While one sign of carrier conducts, the coefficient depends on how the relaxation time changes with energy, and not on its length. The second set of values has scattering in proportion to the density of states, which in doped crystals missed measurements by more, nearly always falling short, and sometimes had the wrong sign.", "Doping only moves the Fermi level in the static crystal's bands, which is crude at 10²¹ per cm³. Phonon drag and polarons are left out, and whether the crystal can be so doped or so heated isn't calculated.", "The remaining notes are on the crystal's structure and ground state.", "Where empty 5f levels set the gap, that in r²SCAN can be far narrower than a hybrid functional's, and we haven't tested it against measurement.", "With spin–orbit coupling a gap in r²SCAN is usually too narrow, so it needn't be nearer the real one than the gap without."], "caution": "Some of these results are doubtful; see the notes after them.", "values": {"net_doping_per_cm3": [1e+18, 1e+19, 1e+20, 1e+21], "seebeck_coefficient_microvolt_per_K": {"300 K": [709, 511, 315, 139], "600 K": [785, 587, 389, 194], "900 K": [811, 613, 414, 215]}, "seebeck_coefficient_with_scattering_by_density_of_states_microvolt_per_K": {"300 K": [642, 445, 252, 99], "600 K": [771, 573, 378, 202], "900 K": [833, 635, 437, 248]}, "conductivity_over_relaxation_time_1e18_per_ohm_m_s": {"300 K": [0.013, 0.13, 1.3, 11], "600 K": [0.01, 0.1, 1.0, 9.6], "900 K": [0.0091, 0.091, 0.9, 8.6]}, "fermi_level_below_the_valence_band_top_eV": {"300 K": [-0.15, -0.09, -0.03, 0.05], "600 K": [-0.36, -0.24, -0.12, 0.01], "900 K": [-0.58, -0.4, -0.22, -0.03]}, "conductivity_mass_in_electron_masses": {"300 K": [2.2, 2.2, 2.2, 2.5], "600 K": [2.7, 2.7, 2.7, 2.9], "900 K": [3.1, 3.1, 3.1, 3.3]}, "seebeck_mass_in_electron_masses": {"300 K": [5.3, 5.3, 5.3, 5.5], "600 K": [4.8, 4.8, 4.8, 4.5], "900 K": [3.9, 3.9, 3.9, 3.6]}, "highest_power_factor_over_relaxation_time_1e10_W_per_m_K2_s": {"300 K": 22, "600 K": 36, "900 K": 40}, "doping_at_that_power_factor_per_cm3": {"300 K": 8e+20, "600 K": 1e+21, "900 K": 1e+21}, "seebeck_coefficient_at_that_power_factor_microvolt_per_K": {"300 K": 152, "600 K": 194, "900 K": 215}, "gap_of_these_bands_eV": 2.46}, "structure": {"cell": {"a": 8.961}, "sites": [["Ba", "8c", 0.25, 0.25, 0.25], ["Pb", "4a", 0, 0, 0], ["U", "4b", 0.5, 0.5, 0.5], ["O", "24e", 0.2686, 0, 0]], "relaxed_in": "r²SCAN", "starting_structure": "a calculated one from the Materials Project"}, "ground_state": {"method": "r²SCAN", "program": "dft", "energy_above_hull_meV_per_atom": 115, "magnetic_order": "none"}, "notes_on_the_results": {"notes": ["The bands are r²SCAN's, corrected by a fit to HSE06's own levels at 43 k-points. Near the edges the fit misses a point that is left out of it by about 1 meV, on average.", "The bands have a gap of 2.46 eV, against a gap of 1.10 eV in r²SCAN with spin–orbit coupling. HSE06 places f bands only roughly, so these results would be unreliable if the narrow f bands of U lay near a band edge, which this calculation doesn't tell.", "Within 0.3 eV of their top, the valence bands have maxima at L (4 valleys). Valleys with a barrier of under 15 meV between them count as one.", "The highest power factor is sought among the dopings of 10¹⁷ to 10²¹ per cm³ that give the coefficient the carriers' own sign, and leave the Fermi level within 0.5 eV of the gap. At 600 and 900 K it is still rising at one of those limits."]}, "run_times": {"this_property": ["r²SCAN+SOC single point with band energies, 3 runs (10 atoms, 4×4×4 k-mesh): from 6 s (bands at 17 k-points) to 39 s (bands at 74 k-points) on 16 vCPUs, summing to 54 s.", "r²SCAN+SOC single point with band energies, 2 runs (10 atoms, 4×4×4 k-mesh): 12 s (bands at 3 k-points) and 14 s (bands at 4 k-points) on 4 vCPUs (Intel Xeon).", "Gaussian-process model of a hybrid's correction to the bands, 3 runs: 1 s each on 4 vCPUs (AMD EPYC), summing to 3 s.", "HSE06+SOC single point with band energies, 2 runs (10 atoms, 3×3×3 k-mesh, light settings): 4.8 min (bands at 17 k-points) and 5.4 min (bands at 22 k-points) on 16 vCPUs (AMD EPYC).", "BoltzTraP2, band interpolation and Boltzmann transport (10 atoms, 5 bands, 70 irreducible k-points): 6 s on 4 vCPUs (AMD EPYC).", "BoltzTraP2, band interpolation and search for valleys (10 atoms, 5 bands, 70 irreducible k-points): 3 s on 4 vCPUs (AMD EPYC).", "Together these used 3.0 vCPU-hours."]}}